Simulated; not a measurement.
{"formula": "ZnGeN2", "space_group": "Pna2_1", "property": "the band gap in LAK, TASK, mTASK or HLE17, semilocal stand-ins for a hybrid", "method": {"name": "a meta-GGA made for gaps, starting from the crystal as relaxed in r²SCAN", "program": "VASP 6.6.1", "settings": {"functional": "HLE17"}, "run_in": "HLE17", "in_general": "Each meta-GGA is self-consistent on the ground state's structure and magnetic order, without spin–orbit coupling. In our tests against measured gaps, mean errors for s–p semiconductors and wide-gap insulators were: TASK +0.1 and −0.5 eV, mTASK +0.4 and +0.5, LAK −0.2 and −2.4, HLE17 −0.3 and −1.7, and r²SCAN −0.6 and −2.5. All were low for oxides with empty d shells, and TASK averaged −0.7 in oxides and fluorides. VASP gives the levels, and our own scripts find the band edges. Any check in GPAW calls Libxc through a wrapper of our own for LAK and HLE17, and makes some of its PAW files afresh.", "caveats": ["HLE17's authors scaled its exchange and correlation empirically, partly to match semiconductors' measured band gaps, and this crystal may have been among those used."]}, "structure": {"cell": {"a": 5.447, "b": 6.425, "c": 5.188}, "sites": [["Zn", "4a", 0.0837, 0.1246, 0], ["Ge", "4a", 0.0767, 0.6254, 0.0008], ["N", "4a", 0.0661, 0.61, 0.3595], ["N", "4a", 0.0979, 0.1403, 0.3929]], "relaxed_in": "r²SCAN", "starting_structure": "a measured one from the Crystallography Open Database"}, "values": {"band_gap_in_HLE17_in_eV": 2.46, "excess_of_the_least_direct_gap_over_the_band_gap_in_HLE17_in_eV": 0}, "notes_on_the_results": {"notes": ["Band gap in HLE17, by VASP, on the structure that r²SCAN gave: 2.46 eV, direct, at Γ.", "Band gap in r²SCAN itself, by our DFT code in the ground state: 2.30 eV, direct, at Γ."]}, "run_times": {"this_calculation": ["VASP, HLE17 ground state and band-edge search (16 atoms, 54 k-points): 4.2 min on 16 vCPUs (AMD EPYC)."]}}